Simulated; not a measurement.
{"formula": "Ca3MgRh8", "space_group": "R3m", "property": "electric field gradients and quadrupole couplings", "method": {"name": "r²SCAN", "program": "dft", "known_error": "In our tests on 74 crystals, 83 quadrupole couplings of various elements lay typically 10% from the measured ones, and within 25% four times in five, though small ones can be far off."}, "notes": ["The gradients are for atoms at rest. Vzz is the tensor's principal value of largest size. A coupling is the size of eQVzz/h, for the isotope's tabulated quadrupole moment Q (Stone, IAEA, INDC(NDS)-0833, 2021). A site's number counts its element's sites in the structure's order."], "caution": "Some of these results are doubtful; see the notes after them.", "values": {"sites": {"Ca1": {"Vzz_1e21_V_per_m2": 0.48, "asymmetry": 0.0, "isotope": "43Ca", "quadrupole_coupling_size_MHz": 0.475, "highest_NQR_line_MHz": 0.102}, "Ca2": {"Vzz_1e21_V_per_m2": 0.02}, "Ca3": {"Vzz_1e21_V_per_m2": -0.41, "asymmetry": 0.0, "isotope": "43Ca", "quadrupole_coupling_size_MHz": 0.408, "highest_NQR_line_MHz": 0.087}, "Mg": {"Vzz_1e21_V_per_m2": -0.07, "asymmetry": 0.0, "Vzz_axis": "along c (towards a neighbouring Ca)", "isotope": "25Mg", "quadrupole_coupling_size_MHz": 0.356, "highest_NQR_line_MHz": 0.107}, "Rh1": {"Vzz_1e21_V_per_m2": 1.13, "asymmetry": 0.0}, "Rh2": {"Vzz_1e21_V_per_m2": 0.63, "asymmetry": 0.0}, "Rh3": {"Vzz_1e21_V_per_m2": 1.08, "asymmetry": 0.22}, "Rh4": {"Vzz_1e21_V_per_m2": -0.6, "asymmetry": 0.94}}}, "structure": {"cell": {"a": 5.264, "c": 25.736}, "sites": [["Ca", "3a", 0, 0, 0], ["Ca", "3a", 0, 0, 0.1263], ["Ca", "3a", 0, 0, 0.5026], ["Mg", "3a", 0, 0, 0.6266], ["Rh", "3a", 0, 0, 0.3135], ["Rh", "3a", 0, 0, 0.8136], ["Rh", "9b", 0.1656, 0.8344, 0.8986], ["Rh", "9b", 0.1681, 0.8319, 0.3953]], "relaxed_in": "r²SCAN", "starting_structure": "a calculated one from the Alexandria database"}, "ground_state": {"method": "r²SCAN", "program": "dft", "energy_above_hull_meV_per_atom": 30, "magnetic_order": "none", "kind_of_order_is_decided_in_this_method": false}, "notes_on_the_results": {"notes": ["At Ca1, Ca2, Ca3, Rh1, Rh2, Rh3 and Rh4, a coarser mesh of k-points may change the gradient by up to a quarter, or by 0.04 × 10²¹ V/m² where it is small.", "At Ca2 the asymmetry comes out as 0.00, and 43Ca's coupling and highest NQR line as 0.017 and 0.004 MHz. Only Vzz is given as a value, and it shows only that the gradient is near zero, since in a metal so small a one may be mostly the k-mesh's noise.", "Where the asymmetry is near 1, Vzz's sign and axis say little.", "The remaining notes are on the crystal's structure and ground state.", "The magnetic order is undecided, since the lowest states are too close to rank with confidence."]}, "run_times": {"this_property": ["r²SCAN single point with electric field gradients (12 atoms, 864 k-points): 20 s on 16 vCPUs (AMD EPYC).", "r²SCAN single point with electric field gradients (12 atoms, 500 k-points): 41 s on 4 vCPUs (AMD EPYC).", "Together these used 8.1 vCPU-minutes."]}}